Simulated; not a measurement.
{"material": "amorphous Al₀.₇Si₀.₃O₀.₃₇N₀.₈₆ on 4H-SiC", "family": "amorphous insulators on GaN and silicon carbide", "design": {"channel": "4H-SiC", "host": "Al", "guest": "Si", "share": 0.3, "nitrogen": 0.7}, "what": "one periodic stack of amorphous Al₀.₇Si₀.₃O₀.₃₇N₀.₈₆ and 4H-SiC(0001), with two interfaces", "formula": "Al42C120H24N58O24Si138", "method": "Quenched from the melt with the learned potential PET-MAD, and partly relaxed in r²SCAN with the channel's inner planes held. The barriers use this stack's line-up, HSE06 edges for the channel, and dielectric-dependent PBE0 edges for the vibrating glass. The channel is two mirrored halves, whose backs are capped with hydrogen and face each other across a gap.", "check_against_measurements": {"summary": "Barriers for holes were compared with 18 photoemission values from three groups, mostly of simple oxides on GaN. A change of insulator within one group's values was 0.63 eV off, against 1.03 eV for predicting no change, but among the metal oxides alone it was hardly better than predicting no change. Barriers for electrons failed the same check (1.6 eV off, no better than no change), and oxynitrides, the interface's own dipole and the other properties are unchecked.", "properties": {"barrier for holes": {"bar": "missed, with an error in a change of 0.63 eV, where 0.5 was allowed and predicting no change gives 1.03", "least_change_taken_as_resolved": "0.65 eV"}}, "failed": {"barrier for electrons": "an error in a change of 1.63 eV, against a bar of 0.50 and 1.60 for predicting no change"}}, "known_limit": "Against 12 measured cases on GaN and SiC, ten of this method's conduction edges were within about 0.8 eV, as often high as low. MgO's was about 3 eV too low, and that of an oxide of Al and Ti 1.5 eV too high. So a change in the barrier for electrons between insulators was no better than predicting none.", "caveats": ["By our own rule, a cell is partly crystallised if its cations' strongest Bragg peak is over half a perfect crystal's. Glassy ones have 0.15 to 0.4 of it, and some lie between.", "The hybrid's gaps of these glasses can miss those of real films by about 2 eV either way. Silica's is 9.9 eV against a measured 8.9 (Afanas'ev and Stesmans, 2000), and MgO's barriers on GaN are 2.3 eV for holes and 0.1 for electrons, against a measured 1.2 and 2.8 (Supardan and colleagues, 2019)."], "quench_ps": 13.8, "partly_crystallised": false, "strongest_bragg_peak_of_the_cations": 0.234, "barriers_ev": {"electrons": 1.627, "holes": 0.04}, "r2scan_gap_at_one_k_point_ev": 1.399, "largest_force_left_ev_angstrom": 0.072, "structure_from_learned_potential": {"lattice_angstrom": [[9.228, 5.328, 0.0], [-9.228, 5.328, 0.0], [0.0, 0.0, 46.989]], "sites_fractional": [["Si", 0.0005, 0.5019, 0.5827], ["Si", 0.1664, 0.8333, 0.5838], ["Si", 0.001, 0.0025, 0.5831], ["Si", 0.1668, 0.3364, 0.583], ["Si", 0.3337, 0.6697, 0.583], ["Si", 0.3318, 0.1693, 0.5837], ["Si", 0.4986, 0.5016, 0.5827], ["Si", 0.6694, 0.8381, 0.5822], ["Si", 0.4999, 0.0034, 0.5819], ["Si", 0.6669, 0.3352, 0.5848], ["Si", 0.8371, 0.6708, 0.5834], ["Si", 0.833, 0.1643, 0.5842], ["C", 0.1669, 0.6666, 0.5697], ["C", 0.3327, 0.0014, 0.5698], ["C", 0.1659, 0.1693, 0.5697], ["C", 0.3338, 0.5028, 0.5697], ["C", 0.5008, 0.8357, 0.5698], ["C", 0.5011, 0.3362, 0.5702], ["C", 0.6676, 0.6684, 0.5704], ["C", 0.8343, 0.0013, 0.5692], ["C", 0.6682, 0.1691, 0.5703], ["C", 0.8342, 0.5022, 0.5706], ["C", 0.0011, 0.836, 0.5697], ["C", 0.9983, 0.3344, 0.5704], ["Si", 0.1665, 0.6664, 0.5295], ["Si", 0.333, 0.0003, 0.5297], ["Si", 0.1664, 0.1669, 0.5297], ["Si", 0.3332, 0.5002, 0.5295], ["Si", 0.5001, 0.8337, 0.5294], ["Si", 0.5002, 0.3337, 0.5299], ["Si", 0.6671, 0.6669, 0.5296], ["Si", 0.8336, 0.0003, 0.5293], ["Si", 0.667, 0.1674, 0.5299], ["Si", 0.8333, 0.5002, 0.5299], ["Si", 0.0002, 0.8339, 0.5297], ["Si", 0.9994, 0.3333, 0.5298], ["C", 0.1667, 0.5, 0.5163], ["C", 0.3333, 0.8333, 0.5163], ["C", 0.1667, 1.0, 0.5163], ["C", 0.3333, 0.3333, 0.5163], ["C", 0.5, 0.6667, 0.5163], ["C", 0.5, 0.1667, 0.5163], ["C", 0.6667, 0.5, 0.5163], ["C", 0.8333, 0.8333, 0.5163], ["C", 0.6667, 1.0, 0.5163], ["C", 0.8333, 0.3333, 0.5163], ["C", 0.0, 0.6667, 0.5163], ["C", 0.0, 0.1667, 0.5163], ["Si", 0.1667, 0.5, 0.476], ["Si", 0.3333, 0.8333, 0.476], ["Si", 0.1667, 1.0, 0.476], ["Si", 0.3333, 0.3333, 0.476], ["Si", 0.5, 0.6667, 0.476], ["Si", 0.5, 0.1667, 0.476], ["Si", 0.6667, 0.5, 0.476], ["Si", 0.8333, 0.8333, 0.476], ["Si", 0.6667, 1.0, 0.476], ["Si", 0.8333, 0.3333, 0.476], ["Si", 0.0, 0.6667, 0.476], ["Si", 0.0, 0.1667, 0.476], ["C", 0.1667, 0.6667, 0.4626], ["C", 0.3333, 0.0, 0.4626], ["C", 0.1667, 0.1667, 0.4626], ["C", 0.3333, 0.5, 0.4626], ["C", 0.5, 0.8333, 0.4626], ["C", 0.5, 0.3333, 0.4626], ["C", 0.6667, 0.6667, 0.4626], ["C", 0.8333, 0.0, 0.4626], ["C", 0.6667, 0.1667, 0.4626], ["C", 0.8333, 0.5, 0.4626], ["C", 0.0, 0.8333, 0.4626], ["C", 0.0, 0.3333, 0.4626], ["Si", 0.1667, 0.6667, 0.4224], ["Si", 0.3333, 0.0, 0.4224], ["Si", 0.1667, 0.1667, 0.4224], ["Si", 0.3333, 0.5, 0.4224], ["Si", 0.5, 0.8333, 0.4224], ["Si", 0.5, 0.3333, 0.4224], ["Si", 0.6667, 0.6667, 0.4224], ["Si", 0.8333, 0.0, 0.4224], ["Si", 0.6667, 0.1667, 0.4224], ["Si", 0.8333, 0.5, 0.4224], ["Si", 0.0, 0.8333, 0.4224], ["Si", 0.0, 0.3333, 0.4224], ["C", 1.0, 0.5, 0.4092], ["C", 0.1667, 0.8333, 0.4092], ["C", 0.0, 0.0, 0.4092], ["C", 0.1667, 0.3333, 0.4092], ["C", 0.3333, 0.6667, 0.4092], ["C", 0.3333, 0.1667, 0.4092], ["C", 0.5, 0.5, 0.4092], ["C", 0.6667, 0.8333, 0.4092], ["C", 0.5, 1.0, 0.4092], ["C", 0.6667, 0.3333, 0.4092], ["C", 0.8333, 0.6667, 0.4092], ["C", 0.8333, 0.1667, 0.4092], ["Si", 1.0, 0.5, 0.3689], ["Si", 0.1667, 0.8333, 0.3689], ["Si", 0.0, 0.0, 0.3689], ["Si", 0.1667, 0.3333, 0.3689], ["Si", 0.3333, 0.6667, 0.3689], ["Si", 0.3333, 0.1667, 0.3689], ["Si", 0.5, 0.5, 0.3689], ["Si", 0.6667, 0.8333, 0.3689], ["Si", 0.5, 1.0, 0.3689], ["Si", 0.6667, 0.3333, 0.3689], ["Si", 0.8333, 0.6667, 0.3689], ["Si", 0.8333, 0.1667, 0.3689], ["C", 0.1667, 0.6667, 0.3554], ["C", 0.3333, 0.0, 0.3554], ["C", 0.1667, 0.1667, 0.3554], ["C", 0.3333, 0.5, 0.3554], ["C", 0.5, 0.8333, 0.3554], ["C", 0.5, 0.3333, 0.3554], ["C", 0.6667, 0.6667, 0.3554], ["C", 0.8333, 0.0, 0.3554], ["C", 0.6667, 0.1667, 0.3554], ["C", 0.8333, 0.5, 0.3554], ["C", 0.0, 0.8333, 0.3554], ["C", 0.0, 0.3333, 0.3554], ["H", 0.1667, 0.6667, 0.3327], ["H", 0.3333, 0.0, 0.3327], ["H", 0.1667, 0.1667, 0.3327], ["H", 0.3333, 0.5, 0.3327], ["H", 0.5, 0.8333, 0.3327], ["H", 0.5, 0.3333, 0.3327], ["H", 0.6667, 0.6667, 0.3327], ["H", 0.8333, 0.0, 0.3327], ["H", 0.6667, 0.1667, 0.3327], ["H", 0.8333, 0.5, 0.3327], ["H", 0.0, 0.8333, 0.3327], ["H", 0.0, 0.3333, 0.3327], ["Si", 0.9999, 0.5078, 0.0018], ["Si", 0.1689, 0.8317, 0.0005], ["Si", 0.9981, 0.9964, 0.9996], ["Si", 0.1606, 0.3359, 0.9973], ["Si", 0.3368, 0.67, 0.9989], ["Si", 0.3347, 0.1688, 0.9992], ["Si", 0.5043, 0.5008, 0.0024], ["Si", 0.6666, 0.833, 0.9987], ["Si", 0.5087, 0.0166, 0.9963], ["Si", 0.6774, 0.3456, 0.9995], ["Si", 0.8352, 0.672, 0.0026], ["Si", 0.8365, 0.1661, 0.0013], ["C", 0.1716, 0.6676, 0.0142], ["C", 0.3369, 0.0042, 0.0119], ["C", 0.1657, 0.1696, 0.0106], ["C", 0.3323, 0.4994, 0.0121], ["C", 0.5025, 0.8412, 0.0107], ["C", 0.5024, 0.3327, 0.0131], ["C", 0.6662, 0.6695, 0.0148], ["C", 0.8335, 0.9989, 0.0133], ["C", 0.6732, 0.1737, 0.0127], ["C", 0.8355, 0.5067, 0.0156], ["C", 0.0048, 0.8373, 0.0143], ["C", 0.0, 0.3364, 0.013], ["Si", 0.1679, 0.6669, 0.0539], ["Si", 0.3346, 0.0009, 0.053], ["Si", 0.1665, 0.1673, 0.0528], ["Si", 0.3322, 0.4996, 0.0532], ["Si", 0.5004, 0.8353, 0.0524], ["Si", 0.5006, 0.3328, 0.0536], ["Si", 0.6664, 0.6674, 0.0543], ["Si", 0.8328, 0.9991, 0.0536], ["Si", 0.6675, 0.1675, 0.0533], ["Si", 0.8334, 0.5008, 0.0546], ["Si", 0.0011, 0.8342, 0.054], ["Si", 0.0002, 0.3339, 0.0536], ["C", 0.1667, 0.5, 0.0669], ["C", 0.3333, 0.8333, 0.0669], ["C", 0.1667, 1.0, 0.0669], ["C", 0.3333, 0.3333, 0.0669], ["C", 0.5, 0.6667, 0.0669], ["C", 0.5, 0.1667, 0.0669], ["C", 0.6667, 0.5, 0.0669], ["C", 0.8333, 0.8333, 0.0669], ["C", 0.6667, 1.0, 0.0669], ["C", 0.8333, 0.3333, 0.0669], ["C", 0.0, 0.6667, 0.0669], ["C", 0.0, 0.1667, 0.0669], ["Si", 0.1667, 0.5, 0.1072], ["Si", 0.3333, 0.8333, 0.1072], ["Si", 0.1667, 1.0, 0.1072], ["Si", 0.3333, 0.3333, 0.1072], ["Si", 0.5, 0.6667, 0.1072], ["Si", 0.5, 0.1667, 0.1072], ["Si", 0.6667, 0.5, 0.1072], ["Si", 0.8333, 0.8333, 0.1072], ["Si", 0.6667, 1.0, 0.1072], ["Si", 0.8333, 0.3333, 0.1072], ["Si", 0.0, 0.6667, 0.1072], ["Si", 0.0, 0.1667, 0.1072], ["C", 0.1667, 0.6667, 0.1206], ["C", 0.3333, 0.0, 0.1206], ["C", 0.1667, 0.1667, 0.1206], ["C", 0.3333, 0.5, 0.1206], ["C", 0.5, 0.8333, 0.1206], ["C", 0.5, 0.3333, 0.1206], ["C", 0.6667, 0.6667, 0.1206], ["C", 0.8333, 0.0, 0.1206], ["C", 0.6667, 0.1667, 0.1206], ["C", 0.8333, 0.5, 0.1206], ["C", 0.0, 0.8333, 0.1206], ["C", 0.0, 0.3333, 0.1206], ["Si", 0.1667, 0.6667, 0.1608], ["Si", 0.3333, 0.0, 0.1608], ["Si", 0.1667, 0.1667, 0.1608], ["Si", 0.3333, 0.5, 0.1608], ["Si", 0.5, 0.8333, 0.1608], ["Si", 0.5, 0.3333, 0.1608], ["Si", 0.6667, 0.6667, 0.1608], ["Si", 0.8333, 0.0, 0.1608], ["Si", 0.6667, 0.1667, 0.1608], ["Si", 0.8333, 0.5, 0.1608], ["Si", 0.0, 0.8333, 0.1608], ["Si", 0.0, 0.3333, 0.1608], ["C", 1.0, 0.5, 0.174], ["C", 0.1667, 0.8333, 0.174], ["C", 0.0, 0.0, 0.174], ["C", 0.1667, 0.3333, 0.174], ["C", 0.3333, 0.6667, 0.174], ["C", 0.3333, 0.1667, 0.174], ["C", 0.5, 0.5, 0.174], ["C", 0.6667, 0.8333, 0.174], ["C", 0.5, 1.0, 0.174], ["C", 0.6667, 0.3333, 0.174], ["C", 0.8333, 0.6667, 0.174], ["C", 0.8333, 0.1667, 0.174], ["Si", 1.0, 0.5, 0.2143], ["Si", 0.1667, 0.8333, 0.2143], ["Si", 0.0, 0.0, 0.2143], ["Si", 0.1667, 0.3333, 0.2143], ["Si", 0.3333, 0.6667, 0.2143], ["Si", 0.3333, 0.1667, 0.2143], ["Si", 0.5, 0.5, 0.2143], ["Si", 0.6667, 0.8333, 0.2143], ["Si", 0.5, 1.0, 0.2143], ["Si", 0.6667, 0.3333, 0.2143], ["Si", 0.8333, 0.6667, 0.2143], ["Si", 0.8333, 0.1667, 0.2143], ["C", 0.1667, 0.6667, 0.2278], ["C", 0.3333, 0.0, 0.2278], ["C", 0.1667, 0.1667, 0.2278], ["C", 0.3333, 0.5, 0.2278], ["C", 0.5, 0.8333, 0.2278], ["C", 0.5, 0.3333, 0.2278], ["C", 0.6667, 0.6667, 0.2278], ["C", 0.8333, 0.0, 0.2278], ["C", 0.6667, 0.1667, 0.2278], ["C", 0.8333, 0.5, 0.2278], ["C", 0.0, 0.8333, 0.2278], ["C", 0.0, 0.3333, 0.2278], ["H", 0.1667, 0.6667, 0.2505], ["H", 0.3333, 0.0, 0.2505], ["H", 0.1667, 0.1667, 0.2505], ["H", 0.3333, 0.5, 0.2505], ["H", 0.5, 0.8333, 0.2505], ["H", 0.5, 0.3333, 0.2505], ["H", 0.6667, 0.6667, 0.2505], ["H", 0.8333, 0.0, 0.2505], ["H", 0.6667, 0.1667, 0.2505], ["H", 0.8333, 0.5, 0.2505], ["H", 0.0, 0.8333, 0.2505], ["H", 0.0, 0.3333, 0.2505], ["Si", 0.7548, 0.4273, 0.7938], ["Si", 0.6179, 0.9227, 0.7803], ["N", 0.8462, 0.5315, 0.6748], ["Si", 0.5033, 0.2694, 0.8831], ["Al", 0.4933, 0.172, 0.634], ["N", 0.1315, 0.3616, 0.723], ["N", 0.3792, 0.4858, 0.9231], ["Al", 0.1709, 0.9803, 0.7397], ["N", 0.3318, 0.7861, 0.8711], ["O", 0.8343, 0.8151, 0.9172], ["N", 0.8984, 0.5744, 0.9169], ["N", 0.3454, 0.6615, 0.9612], ["Al", 0.9482, 0.6681, 0.881], ["N", 0.2794, 0.9706, 0.7819], ["N", 0.2959, 0.5102, 0.6741], ["Al", 0.0142, 0.8427, 0.6367], ["Al", 0.8867, 0.2374, 0.7896], ["Al", 0.3297, 0.5082, 0.637], ["Si", 0.2044, 0.0826, 0.7951], ["N", 0.8817, 0.3085, 0.9223], ["N", 0.662, 0.2438, 0.7124], ["Al", 0.8854, 0.98, 0.7883], ["Al", 0.194, 0.6111, 0.8551], ["N", 0.4311, 0.798, 0.7847], ["O", 0.2153, 0.1447, 0.7613], ["O", 0.8335, 0.2736, 0.7571], ["Al", 0.7177, 0.2254, 0.9473], ["O", 0.4983, 0.5281, 0.619], ["Al", 0.0146, 0.0208, 0.6866], ["Al", 0.5489, 0.1083, 0.8518], ["Si", 0.8344, 0.8235, 0.9507], ["Al", 0.4785, 0.3933, 0.7877], ["N", 0.7968, 0.6675, 0.8606], ["Al", 0.3549, 0.6816, 0.6941], ["N", 0.1602, 0.5713, 0.9204], ["O", 0.5015, 0.0043, 0.6178], ["N", 0.7097, 0.3769, 0.9634], ["Si", 0.1232, 0.5084, 0.7378], ["N", 0.0882, 0.8485, 0.8704], ["N", 0.6222, 0.0042, 0.8669], ["N", 0.2185, 0.7389, 0.6767], ["Al", 0.0466, 0.6978, 0.6969], ["Al", 0.2624, 0.9335, 0.6794], ["Si", 0.1425, 0.3538, 0.6863], ["Al", 0.2675, 0.9146, 0.8828], ["Al", 0.4755, 0.1042, 0.7864], ["Al", 0.0396, 0.554, 0.7969], ["N", 0.1505, 0.813, 0.6194], ["N", 0.3164, 0.9316, 0.9205], ["Si", 0.9843, 0.4805, 0.9083], ["O", 0.471, 0.0289, 0.8198], ["Al", 0.3637, 0.8692, 0.7483], ["O", 0.644, 0.4672, 0.8126], ["Al", 0.3455, 0.6063, 0.77], ["Al", 0.1814, 0.182, 0.6363], ["N", 0.6618, 0.3094, 0.8623], ["Al", 0.6612, 0.8212, 0.6859], ["N", 0.1703, 0.3452, 0.6199], ["N", 0.3333, 0.1742, 0.6195], ["N", 0.9847, 0.3512, 0.6737], ["N", 0.1344, 0.3403, 0.9591], ["N", 0.5341, 0.0709, 0.9605], ["O", 0.9714, 0.9736, 0.9648], ["N", 0.3431, 0.0005, 0.7196], ["Si", 0.6701, 0.214, 0.7482], ["Al", 0.9824, 0.8806, 0.8446], ["Al", 0.8212, 0.4961, 0.6366], ["N", 0.1372, 0.4937, 0.7738], ["N", 0.8466, 0.1527, 0.6206], ["N", 0.9769, 0.5232, 0.7232], ["O", 0.9907, 0.528, 0.9676], ["N", 0.0319, 0.972, 0.8087], ["Al", 0.9908, 0.3217, 0.6367], ["N", 0.0669, 0.883, 0.6745], ["Al", 0.4284, 0.3527, 0.9412], ["N", 0.3267, 0.2498, 0.8112], ["N", 0.7562, 0.0454, 0.8061], ["Si", 0.9931, 0.1343, 0.8779], ["Al", 0.8647, 0.3877, 0.6957], ["N", 0.0633, 0.7865, 0.7338], ["Al", 0.8589, 0.3536, 0.8535], ["O", 0.9952, 0.4957, 0.6206], ["N", 0.4725, 0.5355, 0.7682], ["O", 0.1732, 0.8185, 0.9668], ["Al", 0.7333, 0.5863, 0.6936], ["Al", 0.2399, 0.7556, 0.9397], ["Al", 0.0997, 0.2052, 0.7441], ["O", 0.0479, 0.0433, 0.7235], ["N", 0.8624, 0.3718, 0.8135], ["N", 0.4724, 0.4019, 0.8684], ["N", 0.8385, 0.6785, 0.9662], ["O", 0.5081, 0.499, 0.967], ["O", 0.1531, 0.1978, 0.8659], ["Al", 0.5049, 0.8513, 0.6341], ["Al", 0.4195, 0.5321, 0.8844], ["O", 0.3985, 0.1016, 0.87], ["Al", 0.1849, 0.6873, 0.6391], ["N", 0.9971, 0.0009, 0.6209], ["O", 0.2853, 0.4926, 0.8566], ["O", 0.8394, 0.1599, 0.9648], ["N", 0.6749, 0.8463, 0.6204], ["Al", 0.7735, 0.0354, 0.8448], ["N", 0.834, 0.67, 0.6212], ["Si", 0.8554, 0.5421, 0.9516], ["Si", 0.8399, 0.0009, 0.6356], ["O", 0.3428, 0.1784, 0.9628], ["O", 0.9109, 0.2147, 0.8598], ["N", 0.674, 0.8128, 0.9621], ["O", 0.5705, 0.7362, 0.7165], ["N", 0.5645, 0.034, 0.7592], ["N", 0.3391, 0.6786, 0.6206], ["O", 0.5088, 0.8241, 0.6706], ["N", 0.1421, 0.2021, 0.6727], ["Al", 0.632, 0.6799, 0.7474], ["N", 0.8777, 0.9629, 0.8637], ["O", 0.0004, 0.149, 0.913], ["O", 0.6566, 0.6573, 0.67], ["Si", 0.4937, 0.1274, 0.7014], ["N", 0.7225, 0.8533, 0.7682], ["N", 0.295, 0.6746, 0.7326], ["N", 0.4859, 0.2478, 0.9187], ["O", 0.9902, 0.1641, 0.7748], ["Al", 0.7586, 0.7885, 0.8835], ["Si", 0.9149, 0.6304, 0.7442], ["Al", 0.512, 0.6555, 0.9475], ["N", 0.6659, 0.3336, 0.6214], ["N", 0.8927, 0.5742, 0.7785], ["Al", 0.2957, 0.3233, 0.8453], ["Al", 0.3151, 0.8437, 0.8084], ["Si", 0.2406, 0.5019, 0.9404], ["Si", 0.973, 0.2358, 0.939], ["Si", 0.4108, 0.0849, 0.9388], ["N", 0.0007, 0.5138, 0.8717], ["N", 0.1663, 0.6792, 0.8218], ["N", 0.6024, 0.2944, 0.7738], ["N", 0.7557, 0.6173, 0.7307], ["Al", 0.6574, 0.4872, 0.8501], ["N", 0.8305, 0.9634, 0.6707], ["Al", 0.669, 0.6715, 0.633], ["N", 0.4388, 0.094, 0.6685], ["N", 0.5609, 0.7255, 0.8868], ["Si", 0.5024, 0.8374, 0.8764]]}, "structure_after_r2scan": {"lattice_angstrom": [[9.228, 5.328, 0.0], [-9.228, 5.328, 0.0], [0.0, 0.0, 46.989]], "sites_fractional": [["Si", 0.9985, 0.4987, 0.5827], ["Si", 0.1644, 0.8302, 0.5838], ["Si", 0.9987, 0.9987, 0.5831], ["Si", 0.1647, 0.3327, 0.583], ["Si", 0.3315, 0.6664, 0.583], ["Si", 0.3301, 0.1662, 0.5838], ["Si", 0.4968, 0.4988, 0.5827], ["Si", 0.6671, 0.8348, 0.5823], ["Si", 0.4981, 0.9999, 0.582], ["Si", 0.664, 0.331, 0.585], ["Si", 0.8347, 0.667, 0.5836], ["Si", 0.8309, 0.1606, 0.5843], ["C", 0.1651, 0.6638, 0.5696], ["C", 0.3315, 0.9988, 0.5698], ["C", 0.164, 0.166, 0.5697], ["C", 0.332, 0.4997, 0.5697], ["C", 0.499, 0.8327, 0.5698], ["C", 0.4993, 0.3337, 0.5702], ["C", 0.6659, 0.6658, 0.5704], ["C", 0.8324, 0.998, 0.5692], ["C", 0.6663, 0.1658, 0.5703], ["C", 0.8322, 0.4989, 0.5707], ["C", 0.9991, 0.8329, 0.5697], ["C", 0.9965, 0.3315, 0.5703], ["Si", 0.1663, 0.6659, 0.5296], ["Si", 0.3328, 0.9998, 0.5298], ["Si", 0.1662, 0.1663, 0.5297], ["Si", 0.3329, 0.4997, 0.5295], ["Si", 0.4998, 0.8333, 0.5294], ["Si", 0.4999, 0.3333, 0.53], ["Si", 0.6668, 0.6665, 0.5297], ["Si", 0.8332, 0.9997, 0.5294], ["Si", 0.6668, 0.1668, 0.53], ["Si", 0.833, 0.4996, 0.53], ["Si", 0.9999, 0.8334, 0.5297], ["Si", 0.999, 0.3328, 0.5298], ["C", 0.1667, 0.5, 0.5163], ["C", 0.3333, 0.8333, 0.5163], ["C", 0.1667, 1.0, 0.5163], ["C", 0.3333, 0.3333, 0.5163], ["C", 0.5, 0.6667, 0.5163], ["C", 0.5, 0.1667, 0.5163], ["C", 0.6667, 0.5, 0.5163], ["C", 0.8333, 0.8333, 0.5163], ["C", 0.6667, 1.0, 0.5163], ["C", 0.8333, 0.3333, 0.5163], ["C", 0.0, 0.6667, 0.5163], ["C", 0.0, 0.1667, 0.5163], ["Si", 0.1667, 0.5, 0.476], ["Si", 0.3333, 0.8333, 0.476], ["Si", 0.1667, 1.0, 0.476], ["Si", 0.3333, 0.3333, 0.476], ["Si", 0.5, 0.6667, 0.476], ["Si", 0.5, 0.1667, 0.476], ["Si", 0.6667, 0.5, 0.476], ["Si", 0.8333, 0.8333, 0.476], ["Si", 0.6667, 1.0, 0.476], ["Si", 0.8333, 0.3333, 0.476], ["Si", 0.0, 0.6667, 0.476], ["Si", 0.0, 0.1667, 0.476], ["C", 0.1667, 0.6667, 0.4626], ["C", 0.3333, 0.0, 0.4626], ["C", 0.1667, 0.1667, 0.4626], ["C", 0.3333, 0.5, 0.4626], ["C", 0.5, 0.8333, 0.4626], ["C", 0.5, 0.3333, 0.4626], ["C", 0.6667, 0.6667, 0.4626], ["C", 0.8333, 0.0, 0.4626], ["C", 0.6667, 0.1667, 0.4626], ["C", 0.8333, 0.5, 0.4626], ["C", 0.0, 0.8333, 0.4626], ["C", 0.0, 0.3333, 0.4626], ["Si", 0.1667, 0.6667, 0.4224], ["Si", 0.3333, 0.0, 0.4224], ["Si", 0.1667, 0.1667, 0.4224], ["Si", 0.3333, 0.5, 0.4224], ["Si", 0.5, 0.8333, 0.4224], ["Si", 0.5, 0.3333, 0.4224], ["Si", 0.6667, 0.6667, 0.4224], ["Si", 0.8333, 0.0, 0.4224], ["Si", 0.6667, 0.1667, 0.4224], ["Si", 0.8333, 0.5, 0.4224], ["Si", 0.0, 0.8333, 0.4224], ["Si", 0.0, 0.3333, 0.4224], ["C", 1.0, 0.5, 0.4092], ["C", 0.1667, 0.8333, 0.4092], ["C", 0.0, 0.0, 0.4092], ["C", 0.1667, 0.3333, 0.4092], ["C", 0.3333, 0.6667, 0.4092], ["C", 0.3333, 0.1667, 0.4092], ["C", 0.5, 0.5, 0.4092], ["C", 0.6667, 0.8333, 0.4092], ["C", 0.5, 1.0, 0.4092], ["C", 0.6667, 0.3333, 0.4092], ["C", 0.8333, 0.6667, 0.4092], ["C", 0.8333, 0.1667, 0.4092], ["Si", 1.0, 0.5, 0.3689], ["Si", 0.1667, 0.8333, 0.3689], ["Si", 0.0, 0.0, 0.3689], ["Si", 0.1667, 0.3333, 0.3689], ["Si", 0.3333, 0.6667, 0.3689], ["Si", 0.3333, 0.1667, 0.3689], ["Si", 0.5, 0.5, 0.3689], ["Si", 0.6667, 0.8333, 0.3689], ["Si", 0.5, 1.0, 0.3689], ["Si", 0.6667, 0.3333, 0.3689], ["Si", 0.8333, 0.6667, 0.3689], ["Si", 0.8333, 0.1667, 0.3689], ["C", 0.1667, 0.6667, 0.3554], ["C", 0.3333, 0.0, 0.3554], ["C", 0.1667, 0.1667, 0.3554], ["C", 0.3333, 0.5, 0.3554], ["C", 0.5, 0.8333, 0.3554], ["C", 0.5, 0.3333, 0.3554], ["C", 0.6667, 0.6667, 0.3554], ["C", 0.8333, 0.0, 0.3554], ["C", 0.6667, 0.1667, 0.3554], ["C", 0.8333, 0.5, 0.3554], ["C", 0.0, 0.8333, 0.3554], ["C", 0.0, 0.3333, 0.3554], ["H", 0.1667, 0.6667, 0.3327], ["H", 0.3333, 0.0, 0.3327], ["H", 0.1667, 0.1667, 0.3327], ["H", 0.3333, 0.5, 0.3327], ["H", 0.5, 0.8333, 0.3327], ["H", 0.5, 0.3333, 0.3327], ["H", 0.6667, 0.6667, 0.3327], ["H", 0.8333, 0.0, 0.3327], ["H", 0.6667, 0.1667, 0.3327], ["H", 0.8333, 0.5, 0.3327], ["H", 0.0, 0.8333, 0.3327], ["H", 0.0, 0.3333, 0.3327], ["Si", 0.999, 0.5058, 0.0019], ["Si", 0.1687, 0.8298, 0.0005], ["Si", 0.9967, 0.9938, 0.9996], ["Si", 0.1592, 0.3329, 0.9974], ["Si", 0.3354, 0.6667, 0.9989], ["Si", 0.3335, 0.1663, 0.9992], ["Si", 0.5034, 0.4981, 0.0023], ["Si", 0.6654, 0.8304, 0.9988], ["Si", 0.507, 0.0135, 0.9966], ["Si", 0.6763, 0.343, 0.9995], ["Si", 0.8346, 0.6696, 0.0026], ["Si", 0.8353, 0.1638, 0.0015], ["C", 0.1708, 0.6654, 0.0143], ["C", 0.3357, 0.0023, 0.0122], ["C", 0.1646, 0.1669, 0.0106], ["C", 0.3318, 0.497, 0.0121], ["C", 0.5011, 0.8385, 0.0108], ["C", 0.5012, 0.3305, 0.0131], ["C", 0.6655, 0.667, 0.0149], ["C", 0.8327, 0.997, 0.0135], ["C", 0.672, 0.1711, 0.0129], ["C", 0.8346, 0.5044, 0.0157], ["C", 0.0043, 0.8353, 0.0143], ["C", 0.9988, 0.3345, 0.0131], ["Si", 0.1678, 0.6665, 0.0538], ["Si", 0.3343, 0.0005, 0.0529], ["Si", 0.166, 0.1667, 0.0526], ["Si", 0.3319, 0.499, 0.0531], ["Si", 0.5001, 0.8348, 0.0524], ["Si", 0.5006, 0.3324, 0.0535], ["Si", 0.6663, 0.6669, 0.0542], ["Si", 0.8326, 0.9987, 0.0536], ["Si", 0.6674, 0.1673, 0.0532], ["Si", 0.8332, 0.5005, 0.0546], ["Si", 0.0011, 0.8339, 0.0539], ["Si", 0.0, 0.3336, 0.0535], ["C", 0.1667, 0.5, 0.0669], ["C", 0.3333, 0.8333, 0.0669], ["C", 0.1667, 1.0, 0.0669], ["C", 0.3333, 0.3333, 0.0669], ["C", 0.5, 0.6667, 0.0669], ["C", 0.5, 0.1667, 0.0669], ["C", 0.6667, 0.5, 0.0669], ["C", 0.8333, 0.8333, 0.0669], ["C", 0.6667, 1.0, 0.0669], ["C", 0.8333, 0.3333, 0.0669], ["C", 0.0, 0.6667, 0.0669], ["C", 0.0, 0.1667, 0.0669], ["Si", 0.1667, 0.5, 0.1072], ["Si", 0.3333, 0.8333, 0.1072], ["Si", 0.1667, 1.0, 0.1072], ["Si", 0.3333, 0.3333, 0.1072], ["Si", 0.5, 0.6667, 0.1072], ["Si", 0.5, 0.1667, 0.1072], ["Si", 0.6667, 0.5, 0.1072], ["Si", 0.8333, 0.8333, 0.1072], ["Si", 0.6667, 1.0, 0.1072], ["Si", 0.8333, 0.3333, 0.1072], ["Si", 0.0, 0.6667, 0.1072], ["Si", 0.0, 0.1667, 0.1072], ["C", 0.1667, 0.6667, 0.1206], ["C", 0.3333, 0.0, 0.1206], ["C", 0.1667, 0.1667, 0.1206], ["C", 0.3333, 0.5, 0.1206], ["C", 0.5, 0.8333, 0.1206], ["C", 0.5, 0.3333, 0.1206], ["C", 0.6667, 0.6667, 0.1206], ["C", 0.8333, 0.0, 0.1206], ["C", 0.6667, 0.1667, 0.1206], ["C", 0.8333, 0.5, 0.1206], ["C", 0.0, 0.8333, 0.1206], ["C", 0.0, 0.3333, 0.1206], ["Si", 0.1667, 0.6667, 0.1608], ["Si", 0.3333, 0.0, 0.1608], ["Si", 0.1667, 0.1667, 0.1608], ["Si", 0.3333, 0.5, 0.1608], ["Si", 0.5, 0.8333, 0.1608], ["Si", 0.5, 0.3333, 0.1608], ["Si", 0.6667, 0.6667, 0.1608], ["Si", 0.8333, 0.0, 0.1608], ["Si", 0.6667, 0.1667, 0.1608], ["Si", 0.8333, 0.5, 0.1608], ["Si", 0.0, 0.8333, 0.1608], ["Si", 0.0, 0.3333, 0.1608], ["C", 1.0, 0.5, 0.174], ["C", 0.1667, 0.8333, 0.174], ["C", 0.0, 0.0, 0.174], ["C", 0.1667, 0.3333, 0.174], ["C", 0.3333, 0.6667, 0.174], ["C", 0.3333, 0.1667, 0.174], ["C", 0.5, 0.5, 0.174], ["C", 0.6667, 0.8333, 0.174], ["C", 0.5, 1.0, 0.174], ["C", 0.6667, 0.3333, 0.174], ["C", 0.8333, 0.6667, 0.174], ["C", 0.8333, 0.1667, 0.174], ["Si", 1.0, 0.5, 0.2143], ["Si", 0.1667, 0.8333, 0.2143], ["Si", 0.0, 0.0, 0.2143], ["Si", 0.1667, 0.3333, 0.2143], ["Si", 0.3333, 0.6667, 0.2143], ["Si", 0.3333, 0.1667, 0.2143], ["Si", 0.5, 0.5, 0.2143], ["Si", 0.6667, 0.8333, 0.2143], ["Si", 0.5, 1.0, 0.2143], ["Si", 0.6667, 0.3333, 0.2143], ["Si", 0.8333, 0.6667, 0.2143], ["Si", 0.8333, 0.1667, 0.2143], ["C", 0.1667, 0.6667, 0.2278], ["C", 0.3333, 0.0, 0.2278], ["C", 0.1667, 0.1667, 0.2278], ["C", 0.3333, 0.5, 0.2278], ["C", 0.5, 0.8333, 0.2278], ["C", 0.5, 0.3333, 0.2278], ["C", 0.6667, 0.6667, 0.2278], ["C", 0.8333, 0.0, 0.2278], ["C", 0.6667, 0.1667, 0.2278], ["C", 0.8333, 0.5, 0.2278], ["C", 0.0, 0.8333, 0.2278], ["C", 0.0, 0.3333, 0.2278], ["H", 0.1667, 0.6667, 0.2505], ["H", 0.3333, 0.0, 0.2505], ["H", 0.1667, 0.1667, 0.2505], ["H", 0.3333, 0.5, 0.2505], ["H", 0.5, 0.8333, 0.2505], ["H", 0.5, 0.3333, 0.2505], ["H", 0.6667, 0.6667, 0.2505], ["H", 0.8333, 0.0, 0.2505], ["H", 0.6667, 0.1667, 0.2505], ["H", 0.8333, 0.5, 0.2505], ["H", 0.0, 0.8333, 0.2505], ["H", 0.0, 0.3333, 0.2505], ["Si", 0.7515, 0.4129, 0.7936], ["Si", 0.6154, 0.9081, 0.7807], ["N", 0.8407, 0.5209, 0.6752], ["Si", 0.5008, 0.2587, 0.8827], ["Al", 0.4884, 0.1648, 0.6343], ["N", 0.1258, 0.3457, 0.7228], ["N", 0.3781, 0.4791, 0.9232], ["Al", 0.1685, 0.9643, 0.7412], ["N", 0.3266, 0.7741, 0.8719], ["O", 0.8258, 0.805, 0.9173], ["N", 0.8972, 0.568, 0.917], ["N", 0.3428, 0.6549, 0.9613], ["Al", 0.9449, 0.6575, 0.8806], ["N", 0.2728, 0.9597, 0.782], ["N", 0.2905, 0.4962, 0.6738], ["Al", 0.0101, 0.836, 0.6368], ["Al", 0.8816, 0.2231, 0.7896], ["Al", 0.3256, 0.5007, 0.6367], ["Si", 0.2022, 0.0733, 0.7955], ["N", 0.8793, 0.3021, 0.9227], ["N", 0.6589, 0.2293, 0.7122], ["Al", 0.8827, 0.9676, 0.7895], ["Al", 0.1905, 0.6008, 0.855], ["N", 0.4258, 0.7836, 0.7836], ["O", 0.2122, 0.1338, 0.7615], ["O", 0.8304, 0.2602, 0.757], ["Al", 0.715, 0.2212, 0.9472], ["O", 0.4958, 0.5246, 0.6188], ["Al", 0.0097, 0.0086, 0.6871], ["Al", 0.5428, 0.0956, 0.8509], ["Si", 0.8311, 0.8187, 0.9507], ["Al", 0.4744, 0.3795, 0.7879], ["N", 0.7936, 0.6566, 0.8606], ["Al", 0.3378, 0.6666, 0.6924], ["N", 0.1568, 0.563, 0.9207], ["O", 0.499, 0.9978, 0.618], ["N", 0.7101, 0.3738, 0.9636], ["Si", 0.1196, 0.494, 0.7375], ["N", 0.0841, 0.8399, 0.8715], ["N", 0.6175, 0.9935, 0.8669], ["N", 0.2096, 0.7263, 0.6759], ["Al", 0.0385, 0.6838, 0.6969], ["Al", 0.2553, 0.922, 0.6798], ["Si", 0.1367, 0.3398, 0.6863], ["Al", 0.2637, 0.9044, 0.883], ["Al", 0.4704, 0.0881, 0.7856], ["Al", 0.0373, 0.5401, 0.7968], ["N", 0.1461, 0.8079, 0.6192], ["N", 0.3158, 0.9237, 0.9206], ["Si", 0.9818, 0.4729, 0.9083], ["O", 0.4655, 0.0136, 0.8191], ["Al", 0.3698, 0.8513, 0.747], ["O", 0.6407, 0.4527, 0.8124], ["Al", 0.3429, 0.5902, 0.7695], ["Al", 0.1758, 0.1737, 0.6361], ["N", 0.6581, 0.2974, 0.8621], ["Al", 0.657, 0.8116, 0.6866], ["N", 0.1664, 0.3386, 0.6198], ["N", 0.3294, 0.1683, 0.6197], ["N", 0.98, 0.3399, 0.6737], ["N", 0.1309, 0.3348, 0.9593], ["N", 0.5327, 0.0687, 0.9609], ["O", 0.9677, 0.9691, 0.9648], ["N", 0.3411, 0.9845, 0.7195], ["Si", 0.6676, 0.2002, 0.7481], ["Al", 0.9824, 0.8736, 0.8452], ["Al", 0.8155, 0.4893, 0.637], ["N", 0.136, 0.4821, 0.7734], ["N", 0.845, 0.1477, 0.6206], ["N", 0.9737, 0.5099, 0.7231], ["O", 0.9903, 0.5275, 0.9679], ["N", 0.0311, 0.9638, 0.8097], ["Al", 0.9889, 0.3163, 0.6366], ["N", 0.0603, 0.8711, 0.6746], ["Al", 0.4291, 0.347, 0.9411], ["N", 0.3233, 0.2395, 0.8117], ["N", 0.7515, 0.0336, 0.8066], ["Si", 0.9894, 0.1237, 0.8783], ["Al", 0.8595, 0.3752, 0.6958], ["N", 0.0583, 0.7728, 0.7336], ["Al", 0.8552, 0.3428, 0.8535], ["O", 0.9936, 0.492, 0.6205], ["N", 0.4704, 0.5219, 0.7684], ["O", 0.1753, 0.8158, 0.9669], ["Al", 0.7268, 0.5752, 0.6942], ["Al", 0.2376, 0.7481, 0.9397], ["Al", 0.0946, 0.19, 0.7444], ["O", 0.044, 0.0294, 0.7238], ["N", 0.8589, 0.3578, 0.8135], ["N", 0.4691, 0.3912, 0.8684], ["N", 0.838, 0.6755, 0.9662], ["O", 0.5078, 0.4946, 0.9669], ["O", 0.1505, 0.1876, 0.8668], ["Al", 0.5002, 0.8439, 0.6346], ["Al", 0.4157, 0.5222, 0.8842], ["O", 0.3951, 0.0908, 0.87], ["Al", 0.1776, 0.6792, 0.6382], ["N", 0.9934, 0.9949, 0.6208], ["O", 0.2802, 0.4809, 0.8569], ["O", 0.8368, 0.155, 0.9652], ["N", 0.6713, 0.841, 0.6205], ["Al", 0.7703, 0.025, 0.8452], ["N", 0.8303, 0.6643, 0.6213], ["Si", 0.8546, 0.5387, 0.9516], ["Si", 0.8366, 0.9954, 0.6359], ["O", 0.341, 0.1744, 0.9628], ["O", 0.9075, 0.2044, 0.8603], ["N", 0.6713, 0.8082, 0.9623], ["O", 0.5865, 0.7381, 0.7185], ["N", 0.5635, 0.0199, 0.7588], ["N", 0.3351, 0.6723, 0.6205], ["O", 0.5021, 0.81, 0.671], ["N", 0.1357, 0.1889, 0.6724], ["Al", 0.6341, 0.6675, 0.7486], ["N", 0.8747, 0.953, 0.8642], ["O", 0.9949, 0.1402, 0.9135], ["O", 0.6525, 0.6482, 0.6703], ["Si", 0.4902, 0.1129, 0.7016], ["N", 0.7194, 0.8354, 0.7708], ["N", 0.293, 0.6587, 0.7312], ["N", 0.4847, 0.2399, 0.9186], ["O", 0.985, 0.1496, 0.775], ["Al", 0.7549, 0.7771, 0.8832], ["Si", 0.9118, 0.6159, 0.7444], ["Al", 0.5106, 0.6507, 0.9474], ["N", 0.6615, 0.3272, 0.6216], ["N", 0.89, 0.5596, 0.7786], ["Al", 0.2914, 0.3116, 0.8455], ["Al", 0.3072, 0.8287, 0.807], ["Si", 0.239, 0.4951, 0.9403], ["Si", 0.9697, 0.229, 0.9393], ["Si", 0.4088, 0.0773, 0.9386], ["N", 0.9969, 0.504, 0.8718], ["N", 0.162, 0.6671, 0.8218], ["N", 0.5984, 0.2792, 0.7736], ["N", 0.7503, 0.5977, 0.7313], ["Al", 0.6545, 0.4763, 0.8498], ["N", 0.8256, 0.954, 0.6707], ["Al", 0.6663, 0.6669, 0.6334], ["N", 0.4333, 0.0831, 0.6686], ["N", 0.5577, 0.7151, 0.8859], ["Si", 0.4978, 0.8262, 0.8759]]}, "definitions": "The barrier for holes is the channel's valence edge less the insulator's, and that for electrons is the insulator's conduction edge less the channel's. By our own rule, the glass's valence edge passes over one filled level for every 20 anions, which in oxides usually puts it 0.2 to 0.7 eV under the highest, and with nitrogen can put it further. Its conduction edge passes over up to as many empty levels that are spread over fewer than ten atoms.", "run_times": ["r²SCAN and HSE06 on the channel's crystal (8 atoms): 8 s on 16 vCPUs (Intel Xeon).", "melt, quench and vibrations of the glass with PET-MAD, 6 runs (133 atoms): 2,437 to 2,670 s each on 4 vCPUs (AMD EPYC).", "r²SCAN relaxation of the glass in the DFT code, 6 runs (133 atoms): 77 to 305 s each on 16 vCPUs (AMD EPYC, Intel Xeon).", "levels of the glass in the DFT code, once with HSE06 and twice with dielectric-dependent PBE0, 6 runs (133 atoms): 147 to 272 s each on 16 vCPUs (AMD EPYC, Intel Xeon).", "melt and quench of the insulator on the channel with PET-MAD, 10 runs (310 atoms): 825 to 1,618 s each on 16 vCPUs (AMD EPYC, Intel Xeon).", "r²SCAN relaxation of the stack in the DFT code, 10 runs (406 atoms): 157 to 269 s each on 16 vCPUs (AMD EPYC, Intel Xeon)."]}